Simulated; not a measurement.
{"formula": "Cs2CuMnCl6", "space_group": "P4/nmm", "property": "effective masses", "method": {"name": "r²SCAN+U+rVV10 without spin–orbit coupling or phonons, as the bare bands' conductivity masses, averaged over each edge's carriers at 300 K", "program": "The DFT code and BoltzTraP2 26.3.1", "known_error": "We have no test on magnets, whose masses depend strongly on the functional and the U."}, "notes": ["A carrier's mass is the harmonic mean over directions.", "The distance to the next band is the least at one k-point, among the states within 0.1 eV of the edge.", "A density-of-states mass is that of one band with both spins which would hold as many carriers.", "The moments are held in their order, which a real crystal may have lost at 300 K. Another order, even of nearly the same energy, can halve or double a heavy mass.", "Values are capped at 50 mₑ. A heavier mass is only rough, and the interpolation's noise can make it far too light.", "The calculated cell is nearly 2 copies of a smaller one. That folds the bands, so the next band can be the same one, brought from another wavevector.", "These masses can depend strongly on the U, and with the same U two codes differed by a quarter in one of our tests. Real carriers in such a crystal may hop as small polarons, which are left out.", "The remaining notes are on the crystal's structure and ground state.", "r²SCAN binds monovalent Cu in halides too weakly against divalent Cu and the metal, by 0.3 to 0.5 eV for each Cu atom in our tests against measurement. So it makes the real CuCl, CuBr and CuI unstable, and halides with less Cu too stable.", "r²SCAN+U+rVV10 can choose the wrong magnetic order, or give one to a crystal that really has none."], "caution": "Some of these results are doubtful; see the notes after them.", "values": {"electron_mass_mₑ": 0.91, "electron_masses_by_direction_mₑ": {"in the ab plane": 0.61, "along c": "over 50"}, "electron_density_of_states_mass_mₑ": 2.7, "effective_density_of_conduction_states_at_300_K_per_cm3": 1.1e+20, "distance_to_the_next_conduction_band_of_its_spin_eV": 0.0, "distance_to_the_conduction_bottom_of_the_other_spin_eV": 3.05, "hole_mass_mₑ": 0.89, "hole_masses_by_direction_mₑ": {"in the ab plane": 1.8, "along c": 0.44}, "hole_density_of_states_mass_mₑ": 1.4, "effective_density_of_valence_states_at_300_K_per_cm3": 4.1e+19, "distance_to_the_next_valence_band_of_its_spin_eV": 0.42, "distance_to_the_valence_top_of_the_other_spin_eV": 0.76}, "structure": {"origin_choice": 2, "cell": {"a": 6.958, "c": 10.555}, "sites": [["Cs", "2a", 0.75, 0.25, 0], ["Cs", "2b", 0.75, 0.25, 0.5], ["Cu", "2c", 0.25, 0.25, 0.2492], ["Mn", "2c", 0.25, 0.25, 0.7501], ["Cl", "2c", 0.25, 0.25, 0.5244], ["Cl", "2c", 0.25, 0.25, 0.976], ["Cl", "8j", 0.014, 0.014, 0.2498]], "relaxed_in": "r²SCAN+U+rVV10 (U = 1.7 eV on Mn)", "starting_structure": "a calculated one from the Alexandria database"}, "ground_state": {"method": "r²SCAN+U+rVV10", "program": "dft", "energy_above_hull_meV_per_atom": 7, "magnetic_order": "ferrimagnetic"}, "notes_on_the_results": {"notes": ["Electrons: 0.61 mₑ in the ab plane and 60 along c, with a harmonic mean of 0.91. Their density-of-states mass, that of one band with both spins which would hold as many carriers as all their valleys do, is 2.72 mₑ. Two bands of one spin meet at the edge, to within 5 meV. The other spin's edge lies about 3.05 eV higher.", "The gap of these bands, 0.40 eV, is well under HSE06's, 1.65, but HSE06 can overstate the gaps of such compounds, so either may be the nearer.", "The real crystal may be a metal, without these band edges.", "The remaining notes are on the crystal's structure and ground state.", "The crystal's structure is within 0.1 Å of space group I4/mmm.", "The crystal's relaxation began in space group I4/mmm with 10 atoms in the primitive cell, and didn't keep that symmetry.", "The gap depends on the magnetic order: on the k-points of the final runs in r²SCAN+U+rVV10, an order with opposed spins at +5.7 meV per Mn has a gap about 0.4 eV wider than the given order's.", "The crystal has moments on Cu, which has no U, and in our tests on such compounds the gap in r²SCAN+U+rVV10 was typically a third of HSE06's."]}, "run_times": {"this_property": ["r²SCAN+U+rVV10 single point with band energies, 7 runs (20 atoms, 72 k-points, spin-polarised): from 22 s (bands at 2 k-points) to 2.9 min (bands at 252 k-points) on 16 vCPUs, summing to 9.4 min.", "BoltzTraP2, band interpolation and Boltzmann transport (20 atoms, 4 bands, 660 irreducible k-points): 12 s on 4 vCPUs (AMD EPYC).", "Together these used 2.5 vCPU-hours."]}}